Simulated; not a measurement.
{"formula": "LaGaP", "space_group": "C2/m", "property": "Bader charges", "method": {"name": "r²SCAN+rVV10, with Bader's analysis of the density", "program": "our DFT code", "known_error": "In our tests on over 100 crystals, our DFT code's and VASP's mean charges of an element differed by 0.01 e in the median, and by about 0.3 e at most, in perchlorates, where our DFT code's match a calculation with all the electrons."}, "notes": ["A Bader charge is not an oxidation state: in a salt it's usually smaller, and in an alloy it also counts how the atoms share the space.", "Our own script averages the atoms' charges, and gives any maximum of the density on a bond between two like atoms of a non-metal or metalloid to those atoms.", "Electrons between the atoms, as in an electride, count as an atom's unless the density has a maximum there."], "values": {"mean_charges_e": {"La": 1.65, "Ga": -0.09, "P": -1.56}, "mean_basin_volumes_Å3": {"La": 22.2, "Ga": 23.5, "P": 28.7}}, "structure": {"cell": {"a": 5.973, "b": 5.957, "c": 8.38, "beta": 94.31}, "sites": [["La", "4i", 0.2296, 0, 0.3135], ["Ga", "4i", 0.2818, 0, 0.9485], ["P", "4i", 0.2696, 0, 0.6663]], "relaxed_in": "r²SCAN+rVV10", "starting_structure": "a calculated one from the Alexandria database"}, "ground_state": {"method": "r²SCAN+rVV10", "program": "our DFT code", "energy_above_hull_meV_per_atom": 92, "magnetic_order": "none"}, "run_times": {"this_property": ["Our DFT code, r²SCAN+rVV10 single point with Bader charges (6 atoms, 648 k-points): 11 s on 16 vCPUs (AMD EPYC)."]}}